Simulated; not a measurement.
{"material": "amorphous Co₆₆Nb₁₈Ta₁₆", "nominal_atomic_percent": {"Co": 66.0, "Nb": 18.0, "Ta": 16.0}, "how_its_cells_were_made": "The learned potential PET-OMat-S 1.0 cooled 4 melts of about 100 atoms (starting temperature 2000 to 2300 K) at 15 to 18 K/ps, with its pressure corrected to DFT's, to 45% of their starting temperature, and then to 300 K in a few ps. VASP, in r²SCAN at one k-point, with collinear spin from a ferromagnetic start, then relaxed each glass's atoms and volume at 0 K. So fast a quench leaves more disorder than a real glass has, and the composition may really crystallise or unmix.", "cell": "Number 3 of 4. One cell's values scatter about the glass's.", "atoms_in_the_cell": {"Co": 66, "Nb": 18, "Ta": 16}, "structure": {"method": "A learned potential's quench, relaxed in r²SCAN by VASP.", "cubic_cell_side_angstrom": 10.952, "positions_angstrom": {"Co": [[1.18, 6.89, 7.28], [10.09, 7.11, 6.19], [0.4, 4.68, 8.74], [8.5, 10.21, 4.14], [10.38, 8.17, 10.67], [5.3, 5.71, 7.92], [10.12, 1.71, 1.01], [5.24, 6.32, 3.81], [3.91, 0.36, 5.44], [0.89, 5.19, 1.94], [10.28, 6.67, 8.67], [8.18, 7.43, 9.86], [5.84, 7.7, 9.15], [3.77, 0.03, 3.02], [2.53, 8.93, 2.36], [4.77, 4.12, 2.21], [2.29, 1.6, 3.91], [8.73, 0.02, 6.52], [3.51, 10.72, 0.73], [5.94, 1.03, 8.38], [7.1, 2.88, 2.36], [8.15, 2.32, 7.33], [3.38, 7.0, 6.2], [10.25, 10.85, 10.11], [1.72, 5.07, 5.9], [8.25, 1.0, 2.62], [3.1, 2.77, 5.81], [1.46, 0.93, 5.97], [1.13, 7.89, 4.9], [4.7, 9.62, 7.5], [0.25, 3.73, 0.16], [6.09, 3.41, 0.36], [1.43, 0.22, 2.07], [8.61, 7.87, 1.36], [5.63, 2.38, 6.31], [8.17, 8.57, 5.92], [8.83, 4.55, 8.77], [8.19, 0.43, 8.75], [5.57, 0.96, 1.5], [7.16, 10.0, 1.61], [9.61, 7.95, 3.99], [4.25, 3.43, 8.14], [6.13, 10.81, 3.58], [3.3, 1.99, 1.79], [0.06, 5.65, 4.3], [7.06, 9.35, 8.03], [2.25, 3.43, 9.5], [2.66, 4.0, 0.75], [7.15, 4.37, 6.58], [0.95, 8.69, 8.7], [10.28, 1.75, 6.47], [4.94, 9.28, 1.97], [0.65, 3.1, 4.9], [2.56, 6.51, 3.97], [0.98, 2.71, 2.26], [8.49, 3.57, 0.22], [2.95, 10.26, 9.29], [0.16, 9.58, 3.29], [8.09, 9.6, 10.44], [6.44, 4.14, 4.25], [9.34, 6.07, 2.61], [3.78, 8.2, 0.08], [1.99, 10.24, 4.38], [2.79, 5.21, 7.99], [1.31, 2.97, 7.39], [6.97, 5.5, 10.27]], "Nb": [[9.61, 5.74, 0.11], [1.49, 1.43, 10.83], [9.73, 10.13, 1.45], [6.62, 3.43, 8.93], [4.59, 4.78, 5.74], [7.03, 8.18, 3.51], [3.44, 7.64, 8.72], [0.58, 0.28, 8.2], [7.68, 1.22, 0.09], [6.36, 10.81, 5.99], [7.91, 6.48, 7.65], [2.36, 9.43, 6.7], [5.44, 10.16, 10.08], [2.64, 4.12, 3.51], [3.56, 6.49, 1.81], [4.16, 8.78, 4.4], [9.97, 4.34, 6.52], [3.48, 1.1, 7.79]], "Ta": [[8.2, 5.9, 4.82], [7.95, 2.15, 4.88], [9.58, 3.66, 2.73], [0.44, 7.47, 2.1], [10.57, 1.06, 3.78], [4.47, 5.26, 10.33], [9.5, 9.06, 8.3], [6.99, 5.33, 1.95], [6.23, 7.68, 0.62], [10.59, 9.71, 5.74], [1.48, 9.36, 0.06], [4.95, 2.16, 3.89], [5.86, 7.64, 6.26], [1.54, 6.2, 10.42], [4.39, 2.05, 10.41], [9.94, 2.46, 9.28]]}}, "density": {"method": "The volume that VASP's r²SCAN gave after the learned potential's quench.", "known_error": "Against 31 measured amorphous metals it was 3% high on average, and its root-mean-square error in a change was 9%.", "g_per_cm3": 10.7}}